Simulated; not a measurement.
{"step": "Ni(tmeda)Cl2* → NiCl2* + tmeda*", "abbreviations": {"tmeda": "tetramethylethylenediamine, C6H16N2"}, "face": "Ni(111)", "about": "Part of a network of reactions for the thermal atomic layer deposition of Ni on itself. The slab was cut from the crystal at rev-vdW-DF2's lattice (a = 3.497 Å), and is 6.1 Å thick, with its lowest 50% of atoms held. It's a magnet in rev-vdW-DF2, with up to 0.7 μB on an atom, and the learned potentials that proposed its structures take no spin. In rev-vdW-DF2's tests of this slab with Cl, CO and an adatom, a finer k-mesh than the energies' moved an energy of adsorption by up to 0.01 eV (0.8%), a wider cell (where the site was the same) by 0.007 eV (0.4%), and more held layers by 0.01 eV (0.6%), where the percentages are of those energies' mean size. r²SCAN+rVV10 makes the clean slab a stronger magnet than rev-vdW-DF2 does (0.81 μB an atom against 0.65), and can stand apart on it: counted from CH₄ and H₂, it puts a C atom 0.48 eV higher, against at most 0.13 on the pure metals without spin.", "method": "Plane-wave PAW DFT in our DFT code. rev-vdW-DF2 made the structures and vibrations, from starts that learned potentials proposed, and r²SCAN+rVV10, optB88-vdW and RPBE are single points on those structures. optB88-vdW is close kin to rev-vdW-DF2, so their agreement shows little, and RPBE has no dispersion, so it binds large fragments too weakly. A star marks what is adsorbed. Each fragment is alone in its cell on a clean face, where a film that grows is crowded and rough. Energies are electronic, with no zero-point energy unless they say so. The slab is Ni100, with its lowest 50 atoms held, in a cell of 1.32 nm² by 25 Å, with a dipole correction. Its k-mesh is 2×2 shifted for structures and 2×2 shifted for energies, which are extrapolated from a Gaussian smearing of 0.2 eV. Each energy had a search for lower electronic states. rev-vdW-DF2's also tested for a magnet, and the other methods have spin only where it found one. Wavenumbers are with the slab held still, so by the reduced mass the stretch of a bond to one of its atoms is too low, by up to about half where that atom is much the lighter. Reactants and products are each at their lowest found, and apart, from runs that aren't among those timed here. For a metal complex that any cycle doses, a whole silane, H2, O2, O3 and N2O, that is only among the forms in which it lands from the gas. Free molecules and solids were relaxed in rev-vdW-DF2 too, in cells and meshes of their own, and each method has one cutoff for them and the slab. Atoms count as bonded within 1.22 times the sum of their covalent radii plus 0.1 Å, and hollows of different stacking aren't told apart.", "search": "The learned potential PET-MAD began 64 scans, and refined the lowest. Another learned potential climbed from 32 copies of the lowest tops. A second search began from a low pose of Ni(tmeda)Cl2* that DFT had relaxed. DFT tried 4 of the lowest paths, and a lower one may exist. Moves between sites and conformers are taken to be faster than the step. One calculator jumped between all these structures, which is the likely cause of any warning on its trajectory's energy.", "known_errors": ["Against 15 barriers of small molecules on Ru, Rh, Ir and NiAl, derived from measurements (three are those of functionals that match molecular beams, one of them RPBE), the mean absolute error was 0.41 eV (46% of the mean size) in rev-vdW-DF2, 0.50 (55%) in r²SCAN+rVV10, 0.35 (39%) in optB88-vdW and 0.16 (18%) in RPBE. On average rev-vdW-DF2 put the 7 from the gas 0.56 eV (77%) too low, the 5 splittings on the surface 0.29 eV (31%) too low and the 3 recombinations 0.28 eV (22%) too high. In rev-vdW-DF2, 29 differences between them of over 0.2 eV (0.87 on average) were 58% off, and 86% had the right sign. So rev-vdW-DF2 missed our pass mark (0.2 eV and 25%, with differences under 50% off and 85% right in sign). RPBE met it. Trends between faces are barely tested. No measured case had a halogen, a precursor or a large ligand, or was on Mo or a silicide.", "In all 26 whole reactions that were checked against tabulated enthalpies (of metal halides, carbonyls and RuO₄), all four methods put the way from the gaseous precursor to the film too far uphill, by a mean 1.6 to 1.9 eV a molecule (47% to 57% of the mean size). Their spread doesn't show this error, and how it's shared among the steps is unknown.", "A random 162 steps were searched again on PET-MAD alone, about three times as hard and from another seed. In rev-vdW-DF2 its top was over 0.1 eV lower (about 14% of a typical barrier) in 24, and that much higher in 11. Only 10 of the lower ones were converged saddles that lead to the products, and those were at most 0.5 eV lower.", "As a test of the program alone, VASP made r²SCAN+rVV10 single points on the same structures for 1099 steps of smaller fragments without spin. Its barriers differed from our DFT code's by a mean 0.004 eV (0.6% of their mean size), and by at most 0.03."], "outcome": "On the lowest proposed path DFT couldn't converge this step's saddle, so the barrier is only an estimate, which may be too high or too low. The top is no stationary point: DFT relaxed it with its reacting coordinates held where PET-MAD's path was highest, and with springs on any other bond within the adsorbate that was about to part. Its distances from the slab were held too, as a first relaxation slid away from that point or was otherwise unsound. ", "reaction_energy_eV": {"rev-vdW-DF2": -0.48, "r²SCAN+rVV10": -0.29, "optB88-vdW": -0.43, "RPBE": 0.11, "range": "0.59 eV, 180% of their mean size (0.19 eV without RPBE)", "signs": "differ, but only by RPBE's"}, "in_rev-vdW-DF2": {"apart": {"Ni(tmeda)Cl2*": "Ni to 1 Ni; Cl to 1 Ni; Cl to 2 Ni", "NiCl2*": "Ni to 3 Ni; Cl to 2 Ni; Cl to 1 Ni", "tmeda*": "N to 1 Ni (×2)"}, "at_the_top": {"bonds_to_the_slab_Å": {"Ni1–Ni(s)": [2.32, 2.33, 2.51], "Cl26–Ni(s)": [2.2, 2.36, 2.38], "Cl27–Ni(s)": [2.2, 2.43]}, "own_bonds_Å": {"C2–N6": 1.46, "N6–C7": 1.45, "N6–C11": 1.46, "C11–C14": 1.52, "Ni1–N17": 2.31, "C14–N17": 1.48, "N17–C18": 1.47, "N17–C22": 1.48, "Ni1–Cl26": 2.52, "Ni1–Cl27": 2.51}, "bader_charge_e": -0.47, "bader_charges_e": {"Ni1": 0.44, "C2": 0.33, "N6": -0.95, "C7": 0.3, "C11": 0.34, "C14": 0.32, "N17": -0.94, "C22": 0.31, "Cl26": -0.49, "Cl27": -0.51}, "work_function_eV": {"clean": 5.34, "with_it": 3.9}, "d_band_centre_of_the_bonded_atoms_when_clean_eV": -1.46, "moment_of_the_cell_μB": {"clean": 64.57, "with_it": 64.93}, "largest_move_of_a_slab_atom_Å": 0.12, "wavenumbers_cm-1": "44i 27i 43 51 59 77 80 82 110 111 121 126 148 169 189 197 236 243 245 288 303 310 323 352 367 410 440 448 463 585 778 787 919 939 991 1011 1021 1027 1062 1071 1091 1113 1134 1154 1201 1221 1240 1280 1294 1345 1359 1370 1385 1394 1406 1412 1413 1421 1423 1432 1441 1445 1448 1451 1457 2784 2803 2822 2827 2852 2862 2893 2917 2920 2963 2975 2985 2992 3004 3031 3046", "structure_Å": "Ni1 0.00 0.00 1.89; C2 -2.44 1.30 4.04; H3 -1.40 1.40 4.37; H4 -3.11 1.33 4.93; H5 -2.68 2.16 3.41; N6 -2.64 0.08 3.27; C7 -4.00 0.05 2.75; H8 -4.20 0.95 2.15; H9 -4.15 -0.86 2.13; H10 -4.76 0.01 3.57; C11 -2.43 -1.13 4.06; H12 -3.09 -1.12 4.96; H13 -2.74 -1.99 3.45; C14 -1.01 -1.32 4.56; H15 -1.02 -2.15 5.29; H16 -0.67 -0.42 5.10; N17 0.01 -1.62 3.53; C18 -0.29 -2.92 2.90; H19 0.54 -3.18 2.21; H20 -0.37 -3.72 3.66; H21 -1.22 -2.87 2.32; C22 1.32 -1.71 4.21; H23 2.09 -1.97 3.47; H24 1.29 -2.50 4.99; H25 1.57 -0.75 4.67; Cl26 -0.32 2.50 1.80; Cl27 2.48 0.37 1.99; Ni(s) 0.89 -0.89 -0.07; Ni(s) -0.36 1.28 -0.03; Ni(s) -1.57 -0.84 0.12; Ni(s) -1.60 3.47 0.07; Ni(s) 0.94 3.49 0.04; Ni(s) 3.37 -0.85 0.09; Ni(s) 2.17 1.32 0.03"}}, "notes": ["Ni(tmeda)Cl2* is taken as it lands from the gas, with no full bond from its Ni to the slab. A form with one may be much lower, and may be the one in which it lands on another face.", "Whatever has over nine atoms other than H is in a wider cell than the rest. Each energy is taken against its own cell's clean slab."], "doubts": ["Some of these results are doubtful; see the notes after them."], "notes_on_the_results": {"doubts": ["Each method takes the free molecule at its own lowest spin, with 0 unpaired electrons in rev-vdW-DF2, but 2 in r²SCAN+rVV10 and 2 in RPBE. On the surface they all began from rev-vdW-DF2's spin, so one that favours another may bind it too weakly, by up to several tenths of an eV.", "On PET-MAD the molecule broke as it landed in 52 of 112 tries, so it probably also has a faster way to split than this one."]}, "run_times": ["a search for a fragment's poses with the learned potential PET-MAD (127 atoms): 1,421 s on 16 vCPUs (Intel Xeon).", "a search for a step's saddles with the learned potential PET-MAD, 2 runs (127 atoms): 8,066 to 8,666 s each on 16 vCPUs (AMD EPYC, Intel Xeon).", "rev-vdW-DF2 search for a saddle and its ends in our DFT code, with the learned potential PET-MAD choosing the steps, 2 runs (127 atoms): 21,381 to 28,517 s each on 16 vCPUs (Intel Xeon).", "rev-vdW-DF2 relaxation of a slab in our DFT code (100 atoms): 535 s on 16 vCPUs (Intel Xeon).", "rev-vdW-DF2 single point on a slab in our DFT code, with a search for lower electronic states, 3 runs (100 to 127 atoms): 339 to 577 s each on 16 vCPUs (AMD EPYC, Intel Xeon).", "r²SCAN+rVV10 single point on a slab in our DFT code, with a search for lower electronic states, 2 runs (100 to 127 atoms): 732 to 2,928 s each on 16 vCPUs (Intel Xeon).", "optB88-vdW single point on a slab in our DFT code, with a search for lower electronic states, 2 runs (100 to 127 atoms): 526 to 1,844 s each on 16 vCPUs (Intel Xeon).", "RPBE single point on a slab in our DFT code, with a search for lower electronic states, 2 runs (100 to 127 atoms): 305 to 389 s each on 16 vCPUs (Intel Xeon).", "searches for saddles and their ends with a learned potential, and not DFT (127 atoms): 33 s on one shared H100.", "rev-vdW-DF2 relaxation of a held top in our DFT code, with the learned potential PET-MAD choosing the steps, 2 runs (127 atoms): 766 to 1,218 s each on 16 vCPUs (AMD EPYC, Intel Xeon).", "rev-vdW-DF2 force constants of an adsorbate by finite differences in our DFT code, 5 runs (127 atoms): 1,646 to 4,456 s each on 16 vCPUs (AMD EPYC, Intel Xeon)."]}